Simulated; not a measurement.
{"formula": "RbOH·H2O", "space_group": "Cmc2_1", "property": "Bader charges", "method": {"name": "r²SCAN, with Bader's analysis of the density", "program": "our DFT code", "known_error": "In our tests on over 100 crystals, our DFT code's and VASP's mean charges of an element differed by 0.01 e in the median, and by about 0.3 e at most, in perchlorates, where our DFT code's match a calculation with all the electrons."}, "notes": ["Sites are numbered by element in the order of the structure's list, and are given only where an element's atoms differ by 0.05 e or more.", "A Bader charge is not an oxidation state: in a salt it's usually smaller, and in an alloy it also counts how the atoms share the space.", "Our own script averages the atoms' charges, and gives any maximum of the density on a bond between two like atoms of a non-metal or metalloid to those atoms.", "The remaining notes are on the crystal's structure and ground state.", "The gap in r²SCAN is typically 20 to 30% too narrow, by our tests."], "structure": {"cell": {"a": 4.225, "b": 10.909, "c": 5.973}, "sites": [["Rb", "4a", 0, 0.1526, 0], ["O", "4a", 0, 0.1592, 0.4905], ["O", "4a", 0, 0.4666, 0.1015], ["H", "4a", 0, 0.4892, 0.2582], ["H", "8b", 0.1914, 0.1088, 0.5355]], "relaxed_in": "r²SCAN", "starting_structure": "a calculated one from the Materials Project"}, "values": {"mean_charges_e": {"Rb": 0.88, "O": -1.34, "H": 0.6}, "charges_of_unlike_sites_e": {"H1": 0.55, "H2": 0.62}, "mean_basin_volumes_Å3": {"Rb": 26.0, "O": 18.6, "H": 1.8}}, "ground_state": {"method": "r²SCAN", "program": "our DFT code", "energy_above_hull_meV_per_atom": 0, "magnetic_order": "none"}, "run_times": {"this_property": ["Our DFT code, r²SCAN single point with Bader charges (12 atoms, 300 k-points): 17 s on 4 vCPUs (AMD EPYC)."]}}